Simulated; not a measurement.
{"step": "C6H6* + O* → cyclo[CCHCHCHCHCH]* + OH*", "abbreviations": {"C6H6": "benzene, C6H6"}, "face": "Ir(111)", "about": "Part of a network of reactions for the thermal atomic layer deposition of Ir on itself. The slab was cut from the crystal at rev-vdW-DF2's lattice (a = 3.859 Å), and is 11.1 Å thick, with its lowest 67% of atoms held. In rev-vdW-DF2's tests of this slab with Cl, CO and an adatom, a finer k-mesh than the energies' moved an energy of adsorption by up to 0.02 eV (1.0%), a wider cell (where the site was the same) by 0.05 eV (2.3%), and more held layers by 0.06 eV (2.9%), where the percentages are of those energies' mean size.", "method": "Plane-wave PAW DFT in our DFT code. rev-vdW-DF2 made the structures and vibrations, from starts that learned potentials proposed, and r²SCAN+rVV10, optB88-vdW and RPBE are single points on those structures. optB88-vdW is close kin to rev-vdW-DF2, so their agreement shows little, and RPBE has no dispersion, so it binds large fragments too weakly. A star marks what is adsorbed. Each fragment is alone in its cell on a clean face, where a film that grows is crowded and rough. Energies are electronic, with no zero-point energy unless they say so. The slab is Ir96, with its lowest 64 atoms held, in a cell of 1.03 nm² by 27.5 Å, with a dipole correction. Its k-mesh is 2×2 shifted for structures and 3×3 shifted for energies, which are extrapolated from a Gaussian smearing of 0.2 eV. Each energy had a search for lower electronic states. rev-vdW-DF2's also tested for a magnet, and the other methods have spin only where it found one. Wavenumbers are with the slab held still, so by the reduced mass the stretch of a bond to one of its atoms is too low, by up to about half where that atom is much the lighter. Reactants and products are each at their lowest found, and apart, from runs that aren't among those timed here. Atoms count as bonded within 1.22 times the sum of their covalent radii plus 0.1 Å, and hollows of different stacking aren't told apart.", "search": "The learned potential PET-MAD began 18 scans and 40 guesses with the bonds half made, and refined the lowest, which it also tried at 24 other places. Another learned potential climbed from 32 copies of the lowest tops. DFT tried 4 of the lowest paths, and a lower one may exist. Moves between sites and conformers are taken to be faster than the step. One calculator jumped between all these structures, which is the likely cause of any warning on its trajectory's energy.", "known_errors": ["Against 15 barriers of small molecules on Ru, Rh, Ir and NiAl, derived from measurements (three are those of functionals that match molecular beams, one of them RPBE), the mean absolute error was 0.41 eV (46% of the mean size) in rev-vdW-DF2, 0.50 (55%) in r²SCAN+rVV10, 0.35 (39%) in optB88-vdW and 0.16 (18%) in RPBE. On average rev-vdW-DF2 put the 7 from the gas 0.56 eV (77%) too low, the 5 splittings on the surface 0.29 eV (31%) too low and the 3 recombinations 0.28 eV (22%) too high. In rev-vdW-DF2, 29 differences between them of over 0.2 eV (0.87 on average) were 58% off, and 86% had the right sign. So rev-vdW-DF2 missed our pass mark (0.2 eV and 25%, with differences under 50% off and 85% right in sign). RPBE met it. Trends between faces are barely tested. No measured case had a halogen, a precursor or a large ligand, or was on Mo or a silicide.", "A random 162 steps were searched again on PET-MAD alone, about three times as hard and from another seed. In rev-vdW-DF2 its top was over 0.1 eV lower (about 14% of a typical barrier) in 24, and that much higher in 11. Only 10 of the lower ones were converged saddles that lead to the products, and those were at most 0.5 eV lower.", "As a test of the program alone, VASP made r²SCAN+rVV10 single points on the same structures for 1099 steps of smaller fragments without spin. Its barriers differed from our DFT code's by a mean 0.004 eV (0.6% of their mean size), and by at most 0.03."], "outcome": "The top is a saddle that was converged on DFT's forces, with a negative curvature along its mode. DFT relaxations from its two sides gave the structures before and after it. Those could stop at 0.05 eV/Å, so either may be a shelf and no true minimum.", "top_above_the_reactants_eV": {"rev-vdW-DF2": 1.83, "r²SCAN+rVV10": 1.92, "optB88-vdW": 1.89, "RPBE": 1.89, "range": "0.09 eV, 5% of their mean size (0.09 eV without RPBE)"}, "reaction_energy_eV": {"rev-vdW-DF2": 0.82, "r²SCAN+rVV10": 0.76, "optB88-vdW": 0.87, "RPBE": 0.8, "range": "0.11 eV, 14% of their mean size (0.11 eV without RPBE)", "signs": "agree"}, "rates": {"about": "By transition-state theory, at kT/h over the highest in free energy of the top and the two sides, with no tunnelling, diffusion or count of equivalent paths. Where two fragments meet, a constant is per site, and is to be multiplied by both coverages. The adsorbate's atoms vibrate harmonically on a rigid slab, with imaginary modes and those under 50 cm⁻¹ raised to that, which understates the entropy of what is loosely bound.", "°C": [200, 300, 400], "forward": {"rev-vdW-DF2_zero_point_change_to_the_top_eV": -0.16, "rev-vdW-DF2_prefactor_over_the_top_at_300_°C_per_s": "1.8e+13", "log10_rate_constant_per_s": {"rev-vdW-DF2": [-4.6, -1.4, 0.8], "r²SCAN+rVV10": [-5.5, -2.2, 0.2], "optB88-vdW": [-5.2, -1.9, 0.4], "RPBE": [-5.3, -2.0, 0.4], "range": [0.9, 0.8, 0.6], "range_without_RPBE": [0.9, 0.8, 0.6]}}, "backward": {"rev-vdW-DF2_zero_point_change_to_the_top_eV": -0.13, "rev-vdW-DF2_prefactor_over_the_top_at_300_°C_per_s": "6.3e+12", "log10_rate_constant_per_s": {"rev-vdW-DF2": [3.4, 5.0, 6.2], "r²SCAN+rVV10": [1.8, 3.8, 5.1], "optB88-vdW": [3.3, 5.0, 6.2], "RPBE": [2.5, 4.3, 5.6], "range": [1.6, 1.2, 1.1], "range_without_RPBE": [1.6, 1.2, 1.1]}}}, "in_rev-vdW-DF2": {"apart": {"C6H6*": "C to 1 Ir (×6)", "O*": "O to 3 Ir", "cyclo[CCHCHCHCHCH]*": "C to 1 Ir (×6)", "OH*": "O to 2 Ir"}, "along_the_path": {"before": {"eV_against_the_top_on_the_structures_mesh": -1.59, "parting_C11–H12_Å": 1.1, "forming_H12–O13_Å": 2.48, "bonded": "C to 1 Ir (×6); O to 3 Ir"}, "top": {"eV_against_the_top_on_the_structures_mesh": 0.0, "parting_C11–H12_Å": 1.41, "forming_H12–O13_Å": 1.31, "bonded": "C to 1 Ir (×6); O to 2 Ir"}, "after": {"eV_against_the_top_on_the_structures_mesh": -0.85, "parting_C11–H12_Å": 2.43, "forming_H12–O13_Å": 0.98, "bonded": "C to 1 Ir (×6); O to 2 Ir"}}, "at_the_top": {"bonds_to_the_slab_Å": {"C1–Ir(s)": [2.13], "C3–Ir(s)": [2.31], "C5–Ir(s)": [2.18], "C7–Ir(s)": [2.2], "C9–Ir(s)": [2.2], "C11–Ir(s)": [2.2], "O13–Ir(s)": [2.08, 2.09]}, "own_bonds_Å": {"C1–C3": 1.43, "C3–C5": 1.47, "C5–C7": 1.48, "C7–C9": 1.44, "C1–C11": 1.47, "C9–C11": 1.47}, "bader_charge_e": -0.77, "bader_charges_e": {"C1": -0.09, "C3": -0.07, "C5": -0.06, "C7": -0.08, "C9": -0.07, "C11": -0.27, "O13": -0.86}, "work_function_eV": {"clean": 5.75, "with_it": 4.74}, "d_band_centre_of_the_bonded_atoms_when_clean_eV": -2.13, "largest_move_of_a_slab_atom_Å": 0.18, "wavenumbers_cm-1": "1679i 127 142 174 286 318 337 357 390 477 494 515 548 568 628 832 842 850 859 882 913 928 943 971 1101 1109 1186 1223 1286 1324 1344 1354 1389 1405 3010 3035 3044 3056 3058", "structure_Å": "C1 0.00 0.00 2.19; H2 -0.85 -0.60 2.53; C3 1.31 -0.57 2.21; H4 1.41 -1.61 2.52; C5 2.54 0.23 2.16; H6 3.36 -0.15 2.78; C7 2.31 1.69 2.22; H8 3.12 2.30 2.64; C9 0.99 2.26 2.17; H10 0.84 3.29 2.52; C11 -0.20 1.43 1.94; H12 -1.60 1.52 1.97; O13 -2.79 1.08 1.64; Ir(s) 0.41 -0.25 0.11; Ir(s) 3.18 -0.16 0.12; Ir(s) 1.87 2.27 0.15; Ir(s) -0.85 2.24 0.00; Ir(s) -2.37 -0.18 0.05; Ir(s) -3.64 2.19 0.09"}}, "run_times": ["a search for a fragment's poses with the learned potential PET-MAD (108 atoms): 544 s on 16 vCPUs (AMD EPYC).", "a search for a step's saddles with the learned potential PET-MAD (109 atoms): 1,510 s on 16 vCPUs (AMD EPYC).", "rev-vdW-DF2 search for a saddle and its ends in our DFT code, with the learned potential PET-MAD choosing the steps, 2 runs (109 atoms): 491 to 1,254 s each on 16 vCPUs (AMD EPYC).", "rev-vdW-DF2 relaxation of a slab in our DFT code (96 atoms): 58 s on 16 vCPUs (AMD EPYC).", "rev-vdW-DF2 single point on a slab in our DFT code, with a search for lower electronic states, 3 runs (96 to 109 atoms): 30 to 458 s each on 16 vCPUs (AMD EPYC).", "r²SCAN+rVV10 single point on a slab in our DFT code, with a search for lower electronic states, 2 runs (96 to 109 atoms): 206 to 233 s each on 16 vCPUs (AMD EPYC).", "optB88-vdW single point on a slab in our DFT code, with a search for lower electronic states, 2 runs (96 to 109 atoms): 52 to 71 s each on 16 vCPUs (AMD EPYC).", "RPBE single point on a slab in our DFT code, with a search for lower electronic states, 2 runs (96 to 109 atoms): 39 to 54 s each on 16 vCPUs (AMD EPYC).", "searches for saddles and their ends with a learned potential, and not DFT (109 atoms): 11 s on one shared H100.", "rev-vdW-DF2 force constants of an adsorbate by finite differences in our DFT code, 3 runs (109 atoms): 495 to 655 s each on 16 vCPUs (AMD EPYC)."]}